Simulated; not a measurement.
{"formula": "YbIF", "space_group": "P-62m", "property": "orbital make-up of the electronic states", "method": {"name": "r²SCAN+rVV10, with Löwdin's projections of the states", "program": "our DFT code", "known_error": "In our tests on 61 crystals, our DFT code and VASP agreed within 0.05 eV on a centre and 1 point on a share nine times in ten, but another choice of orbitals often changes a share by 10 to 60% of itself, and typically moves a centre by 0.1 eV, or by 0.3 for an early metal's d and 0.7 for a metal's p."}, "notes": ["Our DFT code projects the states on free atoms' orbitals, made orthogonal by Löwdin's method, and our own script averages over energy, so counts and shares are approximate.", "A shell's centre is the mean energy of the middle 80% of its filled states, over all its element's atoms, and its marks are the means around their 10% and 90% points. Its count includes its share of the bonds, so a formally empty shell has one too.", "What a shell has below the lowest energy that is counted, as in the 2s bands of N, O and F, is left out, so its count can be short.", "Energies are from the valence-band top, and states are counted down to −12 eV. A shell may have gaps between its marks, so its centre is a mean and needn't be a level. Weight in a distant band can pull a mark far out, and the centre too.", "The shares of the highest filled and the lowest empty state are means over any states that are degenerate with them. Those within 0.3 eV can differ, since a flatter band nearby can outweigh that state.", "The d shell of Yb is wide enough to take in part of the neighbours' states, so its weight in the filled states can be too high.", "These states are calculated without spin–orbit coupling, which would split I 5p and Yb 4f, and could mix or swap the make-up of the band edges.", "The remaining notes are on the crystal's structure and ground state.", "r²SCAN binds trivalent Yb too weakly, by about 0.6 eV for each Yb atom beyond its usual error, and divalent YbCl₂ by 0.4, in our tests against measurement.", "r²SCAN puts ytterbium's filled 4f states too high, so the real gap may be much wider than r²SCAN's.", "With spin–orbit coupling a gap in r²SCAN+rVV10 is usually too narrow, so it needn't be nearer the real one than the gap without."], "caution": "Some of these results are doubtful; see the notes after them.", "values": {"filled_shells": {"Yb 5d": {"electrons_per_atom": 0.9, "centre_eV": -5.73, "lower_mark_eV": -7.4, "upper_mark_eV": -3.0}, "Yb 4f": {"electrons_per_atom": 13.9, "centre_eV": -0.16, "lower_mark_eV": -0.3, "upper_mark_eV": 0.0}, "I 5p": {"electrons_per_atom": 5.2, "centre_eV": -4.81, "lower_mark_eV": -5.6, "upper_mark_eV": -3.7}, "F 2p": {"electrons_per_atom": 5.6, "centre_eV": -7.0, "lower_mark_eV": -7.8, "upper_mark_eV": -6.5}}, "shares_within_0.3_eV_of_the_valence_band_top_percent": {"Yb 4f": 99}, "shares_within_0.3_eV_of_the_conduction_band_bottom_percent": {"Yb 4f": 25, "Yb 5d": 22, "F 2p": 3, "I 5p": 1, "the rest": 50}, "shares_of_the_highest_filled_state_percent": {"Yb 4f": 98, "I 5p": 1, "F 2p": 1}, "shares_of_the_lowest_empty_state_percent": {"Yb 4f": 41, "Yb 5d": 11, "F 2p": 1, "the rest": 47}}, "structure": {"cell": {"a": 9.027, "c": 4.156}, "sites": [["Yb", "3f", 0.2763, 0, 0], ["I", "3f", 0.6105, 0, 0], ["F", "3g", 0.2068, 0, 0.5]], "relaxed_in": "r²SCAN+rVV10", "starting_structure": "a calculated one from the Open Quantum Materials Database"}, "ground_state": {"method": "r²SCAN+rVV10", "program": "our DFT code", "energy_above_hull_meV_per_atom": 319, "magnetic_order": "none"}, "notes_on_the_results": {"notes": ["The rest of the states lies in shells that aren't named, such as most elements' outer s, or in no orbital, as between the atoms. At the conduction-band bottom it is so large that the named shells are a poor description. Most metals' empty p shells aren't projected on, so their neighbours' counts and shares take in part of that weight.", "The remaining notes are on the crystal's structure and ground state.", "The crystal's relaxation began in space group Amm2 with 9 atoms in the primitive cell, and ended within 0.03 Å of the higher symmetry of space group P-62m.", "The crystal lies 319 meV per atom above another structure of this formula, one built by analogy with a form of SrIF, in space group P4/nmm.", "Spin–orbit coupling takes the ground state's density of states at the Fermi level from 0.00 to 1.86 per eV per atom."]}, "run_times": {"this_property": ["Our DFT code, r²SCAN+rVV10 single point with density of states (9 atoms, 112 k-points, 637-point k-mesh for the density of states): 60 s on 16 vCPUs (Intel Xeon)."]}}